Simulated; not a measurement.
{"formula": "KSn2Cl5", "space_group": "I4/mcm", "property": "Mössbauer parameters", "of": {"nucleus": "119Sn"}, "method": {"name": "r²SCAN+rVV10", "program": "dft", "known_error": "In our tests its isomer shifts missed 27 measured ones by 0.12 mm/s on average, and its splittings were typically a quarter off, and too large for tin(II)."}, "notes": ["The parameters are for atoms at rest. Velocities are for the γ ray of 23.87 keV. The splitting has the sign of eQVzz, for the excited level's tabulated quadrupole moment Q of −132 mb (Stone, IAEA, INDC(NDS)-0833, 2021).", "The isomer shift is against CaSnO₃ or SnO₂, from the density at the nucleus by a straight line that is fitted to the measured shifts of 27 sites. How well it ranks similar crystals hasn't been tested.", "Spin–orbit coupling is left out, which can move the gradients at and beside Sn. In our tests it moved some heavy elements' by next to nothing, and Bi's in Bi₂Se₃ by over half.", "The remaining notes are on the crystal's structure and ground state.", "The gap of a halide in r²SCAN+rVV10 is typically 25 to 35% too narrow, by our tests."], "structure": {"cell": {"a": 7.92, "c": 13.712}, "sites": [["K", "4a", 0, 0, 0.25], ["Sn", "8h", 0.1723, 0.6723, 0], ["Cl", "4c", 0, 0, 0], ["Cl", "16l", 0.168, 0.668, 0.3626]], "relaxed_in": "r²SCAN+rVV10", "starting_structure": "a calculated one from the Materials Project"}, "values": {"sites": {"Sn": {"isomer_shift_mm_per_s": 4.03, "quadrupole_splitting_mm_per_s": -1.24, "Vzz_1e21_V_per_m2": 13.7, "asymmetry": 0.76, "Vzz_axis": "at right angles to c"}}}, "ground_state": {"method": "r²SCAN+rVV10", "program": "dft", "energy_above_hull_meV_per_atom": 0, "magnetic_order": "none"}, "notes_on_the_results": {"notes": ["By Löwdin's projections, Sn's valence shell holds 1.90 s and 1.38 p electrons, of which the p orbital along the axis of Vzz holds 0.40 electrons, and the two across it 0.49 each on average. These counts move charge from anions to cations, so they compare only between sites with like neighbours, and to about 0.03 electron. In our tests an imbalance of under 0.2 electron followed the gradient poorly. In a few test crystals an s electron was worth about +3.6 mm/s of shift, and a p electron −0.4."]}, "run_times": {"this_property": ["r²SCAN+rVV10 single point with electric field gradients (16 atoms, 5×5×5 k-mesh): 20 s on 4 vCPUs (AMD EPYC).", "r²SCAN+rVV10 single point (16 atoms, 5×5×5 k-mesh): 24 s on 4 vCPUs (AMD EPYC).", "Together these used 2.9 vCPU-minutes."]}}